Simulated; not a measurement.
{"step": "SiBrCH3* → SiCH3* + Br*", "face": "hexagonal MoSi₂(10-11)", "about": "Part of a network of reactions for the thermal atomic layer deposition of MoSi2 on itself. The slab was cut from the crystal at rev-vdW-DF2's lattice (a = 4.612, c = 6.600 Å), and is 6.8 Å thick, with its lowest 45% of atoms held and Si outermost. In rev-vdW-DF2 it had the lowest surface energy, by only 0.7%, of 24 endings of 6 low-index faces that aren't polar, each in its smallest cell, at chemical potentials midway between those of the film's equilibria with its two neighbouring solids. In rev-vdW-DF2's tests of this slab with Cl, CO and an adatom, a finer k-mesh than the energies' moved an energy of adsorption by up to 0.02 eV (1.5%), a wider cell (where the site was the same) by 0.02 eV (1.3%), and more held layers by 0.03 eV (2.0%), where the percentages are of those energies' mean size. The solid MoSi2 of a cycle's reactions is the usual form, against which this one's static energy is +0.028 eV an atom in rev-vdW-DF2. The film is taken to be this form of the crystal, though it may grow in another, or be amorphous.", "method": "Plane-wave PAW DFT in our DFT code. rev-vdW-DF2 made the structures and vibrations, from starts that learned potentials proposed, and r²SCAN+rVV10, optB88-vdW and RPBE are single points on those structures. optB88-vdW is close kin to rev-vdW-DF2, so their agreement shows little, and RPBE has no dispersion, so it binds large fragments too weakly. A star marks what is adsorbed. Each fragment is alone in its cell on a clean face, where a film that grows is crowded and rough. Energies are electronic, with no zero-point energy unless they say so. The slab is Mo18Si42, with its lowest 27 atoms held, in a cell of 1.07 nm² by 22.5 Å, with a dipole correction. Its k-mesh is 2×2 shifted for structures and 3×3 for energies, which are extrapolated from a Gaussian smearing of 0.2 eV. Each energy had a search for lower electronic states. rev-vdW-DF2's also tested for a magnet, and the other methods have spin only where it found one. Wavenumbers are with the slab held still, so by the reduced mass the stretch of a bond to one of its atoms is too low, by up to about half where that atom is much the lighter. Reactants and products are each at their lowest found, and apart, from runs that aren't among those timed here. Atoms count as bonded within 1.22 times the sum of their covalent radii plus 0.1 Å, and hollows of different stacking aren't told apart.", "search": "The learned potential PET-MAD began 18 scans and 40 guesses with the bonds half made, and refined the lowest, which it also tried at 24 other places. Another learned potential climbed from 32 copies of the lowest tops. DFT tried 2 of the lowest paths, and a lower one may exist. Moves between sites and conformers are taken to be faster than the step. One calculator jumped between all these structures, which is the likely cause of any warning on its trajectory's energy.", "known_errors": ["Against 15 barriers of small molecules on Ru, Rh, Ir and NiAl, derived from measurements (three are those of functionals that match molecular beams, one of them RPBE), the mean absolute error was 0.41 eV (46% of the mean size) in rev-vdW-DF2, 0.50 (55%) in r²SCAN+rVV10, 0.35 (39%) in optB88-vdW and 0.16 (18%) in RPBE. On average rev-vdW-DF2 put the 7 from the gas 0.56 eV (77%) too low, the 5 splittings on the surface 0.29 eV (31%) too low and the 3 recombinations 0.28 eV (22%) too high. In rev-vdW-DF2, 29 differences between them of over 0.2 eV (0.87 on average) were 58% off, and 86% had the right sign. So rev-vdW-DF2 missed our pass mark (0.2 eV and 25%, with differences under 50% off and 85% right in sign). RPBE met it. Trends between faces are barely tested. No measured case had a halogen, a precursor or a large ligand, or was on Mo or a silicide.", "A random 162 steps were searched again on PET-MAD alone, about three times as hard and from another seed. In rev-vdW-DF2 its top was over 0.1 eV lower (about 14% of a typical barrier) in 24, and that much higher in 11. Only 10 of the lower ones were converged saddles that lead to the products, and those were at most 0.5 eV lower.", "As a test of the program alone, VASP made r²SCAN+rVV10 single points on the same structures for 1099 steps of smaller fragments without spin. Its barriers differed from our DFT code's by a mean 0.004 eV (0.6% of their mean size), and by at most 0.03."], "outcome": "On the lowest proposed path DFT found no saddle, and its start relaxed straight to the products. The top is no stationary point: DFT relaxed it with its reacting coordinates held where PET-MAD's path was highest, and with springs on any other bond within the adsorbate that was about to part.", "top_above_the_reactants_eV": {"rev-vdW-DF2": -0.01, "r²SCAN+rVV10": -0.02, "optB88-vdW": 0.04, "RPBE": 0.26, "range": "0.28 eV, of values near zero (0.06 eV without RPBE)"}, "reaction_energy_eV": {"rev-vdW-DF2": -0.55, "r²SCAN+rVV10": -0.67, "optB88-vdW": -0.44, "RPBE": -0.46, "range": "0.23 eV, 43% of their mean size (0.23 eV without RPBE)", "signs": "agree"}, "rates": {"about": "By transition-state theory, at kT/h over the highest in free energy of the top and the two sides, with no tunnelling, diffusion or count of equivalent paths. Where two fragments meet, a constant is per site, and is to be multiplied by both coverages. The adsorbate's atoms vibrate harmonically on a rigid slab, with imaginary modes and those under 50 cm⁻¹ raised to that, which understates the entropy of what is loosely bound.", "°C": [200, 300, 400], "forward": {"rev-vdW-DF2_zero_point_change_to_the_top_eV": -0.01, "rev-vdW-DF2_prefactor_over_the_top_at_300_°C_per_s": "1.1e+12", "log10_rate_constant_per_s": {"rev-vdW-DF2": [12.1, 12.1, 12.1], "r²SCAN+rVV10": [12.3, 12.3, 12.3], "optB88-vdW": [11.6, 11.7, 11.8], "RPBE": [9.3, 9.8, 10.1], "range": [3.0, 2.5, 2.2], "range_without_RPBE": [0.7, 0.6, 0.5]}}, "backward": {"rev-vdW-DF2_zero_point_change_to_the_top_eV": 0.01, "rev-vdW-DF2_prefactor_over_the_top_at_300_°C_per_s": "1.1e+12", "log10_rate_constant_per_s": {"rev-vdW-DF2": [6.1, 7.2, 7.9], "r²SCAN+rVV10": [5.1, 6.3, 7.2], "optB88-vdW": [6.8, 7.7, 8.3], "RPBE": [4.3, 5.6, 6.6], "range": [2.5, 2.1, 1.7], "range_without_RPBE": [1.7, 1.4, 1.1]}}}, "in_rev-vdW-DF2": {"apart": {"SiBrCH3*": "Si to 1 Mo and 1 Si", "Br*": "Br to 1 Mo and 1 Si", "SiCH3*": "Si to 2 Mo and 3 Si"}, "along_the_path": {"top": {"eV_against_the_top_on_the_structures_mesh": 0.0, "parting_Si5–Br6_Å": 2.59, "bonded": "Si to 1 Mo and 2 Si; Br to 1 Mo and 1 Si"}, "after": {"eV_against_the_top_on_the_structures_mesh": -0.48, "parting_Si5–Br6_Å": 3.87, "bonded": "Si to 1 Mo and 4 Si; Br to 1 Mo and 1 Si"}}, "at_the_top": {"bonds_to_the_slab_Å": {"Si5–Si(s)": [2.29, 2.93], "Si5–Mo(s)": [2.51], "Br6–Si(s)": [2.63], "Br6–Mo(s)": [2.77]}, "own_bonds_Å": {"C1–H2": 1.1, "C1–H3": 1.1, "C1–H4": 1.1, "C1–Si5": 1.89, "Si5–Br6": 2.59}, "bader_charge_e": -0.17, "bader_charges_e": {"C1": -0.72, "H2": 0.03, "H3": 0.03, "H4": 0.04, "Si5": 0.96, "Br6": -0.52}, "work_function_eV": {"clean": 5.07, "with_it": 4.46}, "d_band_centre_of_the_bonded_atoms_when_clean_eV": -0.19, "largest_move_of_a_slab_atom_Å": 0.97, "wavenumbers_cm-1": "75 81 104 128 138 170 178 245 310 679 753 770 1220 1390 1393 2943 3026 3035", "structure_Å": "C1 0.00 0.00 2.46; H2 -0.89 -0.09 3.10; H3 0.63 0.83 2.82; H4 0.58 -0.93 2.52; Si5 -0.56 0.32 0.68; Br6 -1.86 2.47 1.28; Mo(s) 0.23 0.71 -1.66; Si(s) -2.29 -0.79 -0.33; Si(s) 2.29 0.53 0.02; Mo(s) -1.19 3.56 -1.19; Si(s) -4.21 1.94 0.22"}}, "notes": ["Another path has a saddle in rev-vdW-DF2, at +0.29 eV from this top."], "notes_on_the_results": {"doubts": ["Br* moves an atom of the slab by 0.8 Å, so it doesn't simply lie on the face as that was cut.", "The top moves an atom of the slab by 0.97 Å, so it doesn't simply lie on the face as that was cut."]}, "run_times": ["a search for a fragment's poses with the learned potential PET-MAD (66 atoms): 280 s on 16 vCPUs (Intel Xeon).", "a search for a step's saddles with the learned potential PET-MAD (66 atoms): 491 s on 16 vCPUs (Intel Xeon).", "rev-vdW-DF2 search for a saddle and its ends in our DFT code, with the learned potential PET-MAD choosing the steps (66 atoms): 1,570 s on 16 vCPUs (Intel Xeon).", "rev-vdW-DF2 relaxation of a slab in our DFT code (60 atoms): 35 s on 16 vCPUs (Intel Xeon).", "rev-vdW-DF2 single point on a slab in our DFT code, with a search for lower electronic states, 3 runs (60 to 66 atoms): 17 to 266 s each on 16 vCPUs (AMD EPYC).", "r²SCAN+rVV10 single point on a slab in our DFT code, with a search for lower electronic states, 2 runs (60 to 66 atoms): 61 to 192 s each on 16 vCPUs (AMD EPYC, Intel Xeon).", "optB88-vdW single point on a slab in our DFT code, with a search for lower electronic states, 2 runs (60 to 66 atoms): 30 to 101 s each on 16 vCPUs (AMD EPYC, Intel Xeon).", "RPBE single point on a slab in our DFT code, with a search for lower electronic states, 2 runs (60 to 66 atoms): 31 to 34 s each on 16 vCPUs (Intel Xeon).", "searches for saddles and their ends with a learned potential, and not DFT (66 atoms): 26 s on one shared H100.", "rev-vdW-DF2 force constants of an adsorbate by finite differences in our DFT code (66 atoms): 464 s on 16 vCPUs (AMD EPYC)."]}